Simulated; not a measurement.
{"material": "amorphous Ge₃₂S₆₈", "nominal_atomic_percent": {"Ge": 32.0, "S": 68.0}, "how_its_cells_were_made": "A learned potential (a NEP) cooled 6 melts of about 100 atoms (starting temperature 1200 K) at 0.7 K/ps, under 0.3 GPa, and another, PET-MAD, annealed them. VASP, in r²SCAN+rVV10 without spin, then relaxed each glass's atoms and volume at 0 K. The melts were cooled under a load, which was chosen to bring six trial glasses near their measured densities. So fast a quench leaves more disorder than a real glass has, and the composition may really crystallise or unmix.", "cell": "Number 2 of 6. One cell's values scatter about the glass's.", "atoms_in_the_cell": {"Ge": 32, "S": 68}, "structure": {"method": "A learned potential's quench, last relaxed in r²SCAN+rVV10 by our DFT code.", "cubic_cell_side_angstrom": 14.132, "positions_angstrom": {"Ge": [[8.7, 12.54, 1.68], [2.24, 2.53, 10.22], [10.99, 8.85, 10.09], [7.94, 0.79, 13.19], [14.0, 3.16, 12.62], [13.9, 10.44, 6.28], [7.3, 11.98, 11.02], [12.86, 2.28, 9.33], [12.82, 7.81, 6.93], [10.65, 4.72, 3.45], [2.3, 4.32, 4.76], [7.88, 3.36, 7.96], [4.24, 6.48, 11.57], [11.33, 10.89, 13.99], [8.08, 5.86, 5.62], [7.23, 9.18, 5.9], [6.34, 4.17, 13.23], [3.04, 8.71, 14.11], [2.75, 5.37, 8.24], [8.63, 6.32, 2.25], [4.02, 10.09, 5.51], [2.94, 2.07, 2.31], [0.02, 10.04, 13.61], [5.5, 11.62, 8.09], [13.85, 4.57, 6.88], [6.73, 11.45, 3.41], [2.53, 1.24, 13.32], [6.12, 7.41, 0.16], [7.29, 0.41, 8.67], [14.09, 3.68, 2.22], [8.57, 3.26, 10.93], [12.35, 11.52, 9.13]], "S": [[0.63, 8.8, 7.48], [6.69, 2.44, 9.77], [12.18, 13.36, 10.45], [8.2, 13.08, 3.79], [3.76, 7.03, 9.42], [13.24, 6.13, 5.46], [10.59, 6.94, 3.17], [3.24, 10.43, 12.76], [5.29, 13.86, 8.04], [5.65, 5.34, 0.84], [0.31, 1.05, 13.05], [8.36, 1.42, 6.99], [3.59, 3.34, 8.63], [9.46, 0.15, 0.56], [9.54, 1.51, 11.82], [4.9, 4.35, 11.54], [3.06, 3.09, 0.32], [10.22, 11.59, 12.17], [2.25, 9.33, 4.42], [12.3, 3.41, 11.2], [11.45, 0.58, 9.07], [12.12, 3.38, 7.55], [1.36, 5.28, 2.93], [4.0, 3.11, 3.96], [6.4, 13.53, 12.36], [4.76, 8.64, 1.42], [0.59, 5.5, 8.72], [4.78, 11.86, 4.35], [2.61, 6.76, 13.07], [11.6, 7.07, 8.55], [6.39, 2.13, 14.11], [7.73, 9.51, 3.78], [1.4, 10.12, 11.8], [8.27, 7.78, 0.61], [1.1, 11.03, 4.54], [5.97, 7.81, 12.1], [5.56, 10.88, 10.18], [6.94, 6.17, 3.74], [8.61, 13.01, 9.51], [3.03, 13.54, 0.41], [3.19, 5.9, 6.08], [8.28, 4.87, 12.41], [8.72, 7.73, 6.69], [3.52, 1.06, 11.33], [6.56, 4.77, 6.93], [12.23, 8.87, 13.69], [10.28, 10.96, 1.81], [4.05, 0.17, 2.04], [1.6, 4.13, 11.61], [13.58, 12.32, 7.41], [3.46, 11.02, 7.47], [9.52, 4.23, 9.2], [13.23, 12.05, 14.04], [12.32, 3.3, 3.58], [10.44, 10.61, 8.56], [12.07, 9.4, 5.55], [0.77, 1.63, 2.58], [0.99, 3.01, 5.93], [5.22, 8.3, 6.01], [0.7, 1.3, 9.21], [9.75, 4.39, 5.52], [1.21, 9.14, 1.16], [6.72, 11.64, 1.16], [9.23, 4.21, 1.8], [13.37, 4.44, 0.22], [13.1, 9.92, 10.4], [7.38, 11.14, 6.96], [8.49, 10.41, 12.03]]}}, "density": {"method": "The volume that VASP's r²SCAN+rVV10 gave after the learned potential's quench.", "known_error": "It was about 4% under the measured density in 32 chalcogenide glasses and films.", "g_per_cm3": 2.65}, "thermal_conductivity": {"method": "Calculated by the harmonic theory of Allen and Feldman, in r²SCAN+rVV10 without spin, by our plane-wave PAW DFT code. That relaxed the cell's atoms again at its volume, to 0.003 eV/Å, and found its force constants by perturbation theory, at 300 eV and Γ. They were interpolated to 4×4×4 wavevectors, with the long-ranged forces of the Born charges. A mode's diffusivity sums its couplings to the others by the heat flux, and we gave that sum's delta function a Gaussian's standard deviation of 0.62 meV, which is four spacings of the lower half of the modes. The modes have Bose–Einstein statistics, and the structure is frozen at every temperature. Anharmonicity, the long free paths of sound waves, any electrons' heat and a film's interfaces are left out.", "known_error": "It usually reads low, and it failed its check on changes. For about 35 chalcogenide glasses and films at room temperature, it gave a median of about 0.75 of the measured value, and 0.6 to 1.15 for eight in ten. Most bulk selenides read about 0.7, as did Ge₂Sb₂Te₅, the best-measured film, while one laboratory's films and two Te-rich glasses mostly read high. It followed the changes among bulk Ge–Ga–Se glasses, but among like tellurides it did worse than assuming none. Other temperatures are unchecked, and many such glasses soften or crystallise below 600 K.", "at_300_k_w_per_m_k": 0.22, "along_x_y_and_z_at_300_k_w_per_m_k": [0.201, 0.195, 0.263], "by_temperature_w_per_m_k": {"100 K": 0.166, "150 K": 0.191, "200 K": 0.206, "250 K": 0.214, "300 K": 0.22, "400 K": 0.226, "500 K": 0.229, "600 K": 0.23}}, "dielectric_response": {"method": "Perturbation theory in r²SCAN+rVV10 by our DFT code, on one shifted k-point, with the ions' part from the harmonic modes at Γ. One soft mode can dominate that part in a cell.", "known_error": "These weren't checked against measurements, and defect levels in a quenched cell's gap can inflate them. In 99 chalcogenide cells the electronic constant was a median 6% above that of a method in VASP, and the static one 9%.", "electronic_dielectric_constant": 4.48, "static_dielectric_constant": 6.34, "mean_born_charges_e": {"Ge": 2.54, "S": -1.19}}, "run_times": ["r²SCAN+rVV10 relaxation, perturbation theory with a field and Allen–Feldman sums in our DFT code (100 atoms): 559 s on 16 vCPUs (AMD EPYC)."]}